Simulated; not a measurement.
{"formula": "PtAs2", "space_group": "Pa-3", "property": "the elastic constants, and the bulk, shear and Young's moduli", "method": {"name": "small strains, starting from the crystal as relaxed in vdW-DF2", "program": "VASP 6.6.1", "run_in": "vdW-DF2", "as_run": ["VASP strained the relaxed crystal, in vdW-DF2."], "in_general": "The cell is strained slightly along each independent direction, its atoms are relaxed, and the elastic constants are read from the stresses, in the ground state's own method and magnetic order. The moduli are Hill's means for a dense polycrystal at 0 K. They say how a perfect crystal gives at first, and nothing of when it yields or breaks. Our DFT code, VASP or ABINIT gives the forces and stresses, and our own scripts fit the constants to them. Outside our DFT code they also relax the atoms, and they correct VASP's stress for its cutoff."}, "notes": ["VASP strained the relaxed crystal, in vdW-DF2."], "structure": {"cell": {"a": 6.294}, "sites": [["Pt", "4a", 0, 0, 0], ["As", "8c", 0.3847, 0.3847, 0.3847]], "relaxed_in": "vdW-DF2", "starting_structure": "a measured one from the Crystallography Open Database"}, "values": {"bulk_modulus_in_GPa": 93, "shear_modulus_in_GPa": 61, "Young's_modulus_in_GPa": 149}, "notes_on_the_results": {"notes": ["Elastic constants in GPa (atoms relaxed under strains of about 2%): C₁₁ = 205, C₁₂ = 37.1, C₄₄ = 48.7.", "A polycrystal, by Hill's mean: bulk modulus 93.0 GPa, shear modulus 60.6 GPa, Young's modulus 149 GPa, Poisson's ratio 0.23."]}, "run_times": {"this_calculation": ["The learned potential PET-OMat, finite-difference Hessian to precondition DFT's relaxation, 2 runs (12 atoms): 11 to 12 s each on 4 vCPUs (AMD EPYC).", "VASP, vdW-DF2 relaxation in a fixed cell for the elastic constants, 2 runs (12 atoms, 9×9×9 k-mesh): 25 min (3 steps) and 27 min (4 steps) on 16 vCPUs (AMD EPYC).", "Together these used 14 vCPU-hours."]}}